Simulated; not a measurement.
{"material": "amorphous Si₅₅Mg₄₅ oxide", "nominal_atomic_percent": {"Mg": 17.65, "O": 60.78, "Si": 21.57}, "how_its_cells_were_made": "The learned potential PET-MAD-S 1.6 cooled 6 melts of about 102 atoms (starting temperature 3500 to 4200 K) at 78 to 93 K/ps, with its pressure corrected to DFT's, to 45% of their starting temperature, and then to 300 K in a few ps. VASP, in r²SCAN+rVV10 without spin, then relaxed each glass's atoms and volume at 0 K. Springs kept the hot anions from pairing. So fast a quench leaves more disorder than a real glass has, and the composition may really crystallise or unmix.", "cell": "Number 6 of 6. One cell's values scatter about the glass's.", "atoms_in_the_cell": {"Mg": 18, "O": 62, "Si": 22}, "structure": {"method": "A learned potential's quench, last relaxed in r²SCAN+rVV10 by our DFT code.", "cubic_cell_side_angstrom": 10.707, "positions_angstrom": {"Mg": [[2.35, 8.08, 4.27], [5.74, 8.12, 5.98], [2.13, 6.88, 10.18], [7.47, 5.68, 3.95], [9.53, 3.14, 2.57], [1.34, 4.74, 4.55], [0.55, 1.36, 0.89], [2.6, 5.08, 7.05], [5.11, 8.34, 2.75], [4.33, 3.29, 5.19], [6.18, 5.1, 6.73], [9.1, 6.63, 9.14], [2.23, 10.52, 10.06], [8.16, 3.49, 8.41], [7.16, 9.88, 1.45], [10.57, 0.79, 8.69], [6.16, 6.14, 9.62], [0.22, 8.7, 7.49]], "O": [[7.06, 0.65, 0.08], [3.79, 2.89, 9.5], [1.37, 1.7, 9.7], [3.12, 5.39, 5.05], [4.19, 6.23, 2.64], [0.39, 1.33, 5.66], [4.0, 6.03, 0.0], [7.06, 7.26, 2.56], [5.54, 4.88, 4.53], [7.63, 3.21, 0.35], [4.1, 1.03, 3.07], [8.89, 5.52, 5.94], [9.62, 4.89, 8.49], [0.78, 5.32, 6.35], [5.57, 4.44, 1.36], [9.56, 10.19, 7.66], [9.5, 6.48, 2.16], [1.12, 5.96, 1.07], [1.94, 3.32, 7.63], [7.41, 0.61, 6.51], [2.9, 0.48, 6.02], [3.95, 9.01, 7.15], [6.3, 10.26, 3.17], [4.69, 10.45, 9.81], [8.98, 1.86, 9.35], [9.26, 1.45, 1.39], [10.55, 3.51, 4.17], [2.5, 2.81, 4.77], [10.62, 7.77, 9.88], [1.62, 8.82, 5.93], [0.44, 3.31, 1.46], [7.36, 6.41, 7.97], [1.69, 4.32, 10.03], [4.49, 7.61, 4.57], [1.1, 6.64, 3.6], [8.59, 1.99, 4.72], [5.89, 1.76, 8.59], [9.81, 3.22, 6.75], [7.56, 8.73, 6.54], [2.57, 6.84, 8.26], [0.02, 10.35, 10.53], [7.04, 10.03, 8.67], [7.87, 4.18, 2.74], [0.49, 8.42, 1.66], [5.03, 7.86, 9.18], [3.26, 9.23, 2.91], [7.15, 3.28, 6.61], [4.55, 3.74, 7.08], [2.95, 8.7, 10.5], [1.66, 0.49, 3.67], [5.56, 8.81, 0.89], [7.01, 6.77, 5.44], [7.81, 6.46, 0.02], [2.3, 0.47, 1.19], [2.93, 4.18, 1.68], [1.66, 10.08, 8.16], [8.74, 8.72, 0.94], [4.82, 6.55, 7.0], [5.88, 1.82, 4.78], [6.16, 4.28, 8.97], [9.58, 7.42, 7.32], [6.34, 2.07, 2.27]], "Si": [[7.26, 1.98, 5.7], [5.05, 3.19, 8.52], [8.33, 1.76, 0.11], [0.37, 6.89, 2.21], [4.38, 6.0, 4.28], [5.68, 1.03, 3.32], [10.04, 2.51, 5.32], [3.99, 7.52, 7.94], [10.34, 8.88, 0.33], [8.16, 6.98, 6.63], [1.9, 1.36, 5.03], [8.0, 10.06, 7.34], [4.16, 5.22, 1.35], [2.17, 3.01, 9.13], [8.18, 7.15, 1.41], [6.13, 0.41, 9.41], [4.53, 8.89, 10.39], [1.51, 4.35, 0.92], [6.81, 3.52, 1.73], [2.53, 9.82, 6.81], [2.84, 0.06, 2.63], [10.06, 4.88, 6.92]]}}, "density": {"method": "The volume that VASP's r²SCAN+rVV10 gave after the learned potential's quench.", "known_error": "It was 4% from the measured density (root mean square) in 45 oxide glasses and dense films.", "g_per_cm3": 2.77}, "thermal_conductivity": {"method": "Calculated by the harmonic theory of Allen and Feldman, in r²SCAN+rVV10 without spin, by our plane-wave PAW DFT code. That relaxed the cell's atoms again at its volume, to 0.003 eV/Å, and found its force constants by perturbation theory, at 500 eV and Γ. They were interpolated to 4×4×4 wavevectors, with the long-ranged forces of the Born charges. A mode's diffusivity sums its couplings to the others by the heat flux, and we gave that sum's delta function a Gaussian's standard deviation of 1.4 meV, which is four spacings of the lower half of the modes. The modes have Bose–Einstein statistics, and the structure is frozen at every temperature. Anharmonicity, the long free paths of sound waves, any electrons' heat and a film's interfaces are left out.", "known_error": "It usually reads low, and it failed its check on films. For about 55 bulk oxide glasses at room temperature, it gave a median 0.8 of the measured value, and 0.65 to 1.1 for eight in ten. About a quarter of those were measured as diffusivities, which we multiplied by our own heat capacities. For 19 oxide and nitride films the median was 0.8 too, but that range was 0.5 to 1.6, and it predicted the changes between one laboratory's films no better than assuming none. In–Zn and In–Ga–Zn oxides read 0.45 to 0.75, and no oxide of Hf or Zr could be checked. Other temperatures are nearly unchecked, and the cold values can be much lower still, as Si₃N₄'s was at 100 K.", "at_300_k_w_per_m_k": 1.06, "along_x_y_and_z_at_300_k_w_per_m_k": [1.08, 1.06, 1.05], "by_temperature_w_per_m_k": {"100 K": 0.491, "150 K": 0.718, "200 K": 0.876, "250 K": 0.986, "300 K": 1.06, "400 K": 1.17, "500 K": 1.23, "600 K": 1.26}}, "dielectric_response": {"method": "Perturbation theory in r²SCAN+rVV10 by our DFT code, on a shifted 2×2×2 mesh, with the ions' part from the harmonic modes at Γ. One soft mode can dominate that part in a cell.", "known_error": "These weren't themselves checked against measurements. In 356 oxide cells both constants were a median 2% above those of a method in VASP, whose static constant erred by about 25% against measured oxides. That one was 1.6 to 1.8 times too high for five of nine films with much La or Zr, and only 0.4 to 0.6 of the four highest measured constants, those of Nb₂O₅, SrTa₂O₆, LaLuO₃ and a bismuth borate.", "electronic_dielectric_constant": 2.53, "static_dielectric_constant": 8.15, "mean_born_charges_e": {"Mg": 2.07, "O": -1.69, "Si": 3.08}}, "run_times": ["r²SCAN+rVV10 relaxation, perturbation theory with a field and Allen–Feldman sums in our DFT code (102 atoms): 522 s on 16 vCPUs (AMD EPYC)."]}